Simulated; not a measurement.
{"series": "Ni(CH3CH(CH3)NC(CH3)NC(CH3)CH3)(iPr-amd)* → Ni(iPr-amd)* + CH3CH(CH3)NC(CH3)NC(CH3)CH3* (iPr-amd is N,N'-diisopropylacetamidinate, C8H17N2), on the clean faces of conductors", "what_changes": "the face", "about": "These values are gathered from the members' own records, and the series may have further members that aren't given here. A pair of members is compared in the methods that have both. The methods disagree on it if two put it in opposite orders, each by more than any stated margin, and it's otherwise too close to tell if one is within that margin. Signs are counted likewise. A percentage is null where the mean size is within the margin. Agreement between methods doesn't show that they're right.", "quantities": [{"quantity": "the reaction's energy, in eV", "methods_and_checks": ["Plane-wave PAW DFT. rev-vdW-DF2 made the structures and vibrations, from starts that learned potentials proposed, and r²SCAN+rVV10, optB88-vdW and RPBE are single points on those structures. optB88-vdW is close kin to rev-vdW-DF2, so their agreement shows little, and RPBE has no dispersion, so it binds large fragments too weakly. A star marks what is adsorbed. Each fragment is alone in its cell on a clean face, where a film that grows is crowded and rough. Energies are electronic, with no zero-point energy unless they say so. Against 9 binding energies of H, O and small molecules on Ru, Rh and Ir, derived from measurements, the mean absolute error was 0.33 eV (29% of the mean size) in rev-vdW-DF2, 0.49 (43%) in r²SCAN+rVV10, 0.33 (29%) in optB88-vdW and 0.29 (25%) in RPBE. In rev-vdW-DF2, all of them were too strong. RPBE's error is mostly that of NH₃ and two alkanes, which it binds too weakly or not at all. In rev-vdW-DF2, 7 differences between them of over 0.2 eV (0.61 on average) were 25% off, and 100% had the right sign. So rev-vdW-DF2 missed our pass mark (0.2 eV and 25%, with differences under 50% off and 85% right in sign). Trends between faces are barely tested. No measured case had a halogen, a precursor or a large ligand, or was on Mo or a compound. In all 26 whole reactions that were checked against tabulated enthalpies (of metal halides, carbonyls and RuO₄), all four methods put the way from the gaseous precursor to the film too far uphill, by a mean 1.6 to 1.9 eV a molecule (47% to 57% of the mean size). Their spread doesn't show this error, and how it's shared among the steps is unknown."], "members": [{"member": "NiAl(100)", "rev-vdW-DF2": -1.29, "r²SCAN+rVV10": -1.38, "optB88-vdW": -1.28, "RPBE": -1.68}, {"member": "NiAl(110)", "rev-vdW-DF2": -0.28, "r²SCAN+rVV10": -0.3, "optB88-vdW": -0.24, "RPBE": -1.12}, {"member": "Ni₂Al₃(10-11)", "rev-vdW-DF2": -1.33, "r²SCAN+rVV10": -1.32, "optB88-vdW": -1.29, "RPBE": -1.69}, {"member": "δ-Ni₂Si(100)", "rev-vdW-DF2": -0.89, "r²SCAN+rVV10": -0.98, "optB88-vdW": -0.82, "RPBE": -1.27}], "agreement": {"margin": 0.05, "all methods but RPBE": {"on_each_member's_sign": {"agree": 4, "disagree": 0}, "on_each_pair's_order": {"agree": 5, "disagree": 0, "too_close_to_tell": 1}}, "all methods": {"on_each_member's_sign": {"agree": 4, "disagree": 0}, "on_each_pair's_order": {"agree": 5, "disagree": 0, "too_close_to_tell": 1}}, "r²SCAN+rVV10 against rev-vdW-DF2": {"on_each_member's_sign": {"agree": 4, "disagree": 0}, "on_each_pair's_order": {"agree": 5, "disagree": 0, "too_close_to_tell": 1}, "mean_difference": -0.0475, "mean_absolute_difference_as_percent_of_the_mean_size": 5.5, "mean_absolute_difference_in_changes_between_members_as_percent_of_their_mean_size": 10.4}, "optB88-vdW against rev-vdW-DF2": {"on_each_member's_sign": {"agree": 4, "disagree": 0}, "on_each_pair's_order": {"agree": 5, "disagree": 0, "too_close_to_tell": 1}, "mean_difference": 0.04, "mean_absolute_difference_as_percent_of_the_mean_size": 4.2, "mean_absolute_difference_in_changes_between_members_as_percent_of_their_mean_size": 5.1}, "RPBE against rev-vdW-DF2": {"on_each_member's_sign": {"agree": 4, "disagree": 0}, "on_each_pair's_order": {"agree": 5, "disagree": 0, "too_close_to_tell": 1}, "mean_difference": -0.492, "mean_absolute_difference_as_percent_of_the_mean_size": 52.0, "mean_absolute_difference_in_changes_between_members_as_percent_of_their_mean_size": 40.8}}}, {"quantity": "the barrier, as the rise from the reactants to the highest of them, the top and the products, in eV", "methods_and_checks": ["Plane-wave PAW DFT. rev-vdW-DF2 made the structures and vibrations, from starts that learned potentials proposed, and r²SCAN+rVV10, optB88-vdW and RPBE are single points on those structures. optB88-vdW is close kin to rev-vdW-DF2, so their agreement shows little, and RPBE has no dispersion, so it binds large fragments too weakly. A star marks what is adsorbed. Each fragment is alone in its cell on a clean face, where a film that grows is crowded and rough. Energies are electronic, with no zero-point energy unless they say so. Against 15 barriers of small molecules on Ru, Rh, Ir and NiAl, derived from measurements (three are those of functionals that match molecular beams, one of them RPBE), the mean absolute error was 0.41 eV (46% of the mean size) in rev-vdW-DF2, 0.50 (55%) in r²SCAN+rVV10, 0.35 (39%) in optB88-vdW and 0.16 (18%) in RPBE. On average rev-vdW-DF2 put the 7 from the gas 0.56 eV (77%) too low, the 5 splittings on the surface 0.29 eV (31%) too low and the 3 recombinations 0.28 eV (22%) too high. In rev-vdW-DF2, 29 differences between them of over 0.2 eV (0.87 on average) were 58% off, and 86% had the right sign. So rev-vdW-DF2 missed our pass mark (0.2 eV and 25%, with differences under 50% off and 85% right in sign). RPBE met it. Trends between faces are barely tested. No measured case had a halogen, a precursor or a large ligand, or was on Mo or a silicide. In all 26 whole reactions that were checked against tabulated enthalpies (of metal halides, carbonyls and RuO₄), all four methods put the way from the gaseous precursor to the film too far uphill, by a mean 1.6 to 1.9 eV a molecule (47% to 57% of the mean size). Their spread doesn't show this error, and how it's shared among the steps is unknown."], "members": [{"member": "NiAl(100)", "note": "On the lowest proposed path DFT couldn't converge this step's saddle, so the barrier is only an estimate, which may be too high or too low.", "rev-vdW-DF2": 0.62, "r²SCAN+rVV10": 0.71, "optB88-vdW": 0.62, "RPBE": 0.54}, {"member": "NiAl(110)", "rev-vdW-DF2": 0.95, "r²SCAN+rVV10": 1.06, "optB88-vdW": 0.88, "RPBE": 0.64}, {"member": "Ni₂Al₃(10-11)", "note": "On a rigid slab the saddle has no imaginary mode, so its lowest one is left out of the rates.", "rev-vdW-DF2": 0.47, "r²SCAN+rVV10": 0.55, "optB88-vdW": 0.51, "RPBE": 0.51}, {"member": "δ-Ni₂Si(100)", "rev-vdW-DF2": 0.17, "r²SCAN+rVV10": 0.12, "optB88-vdW": 0.19, "RPBE": 0.1}], "agreement": {"margin": 0.05, "all methods but RPBE": {"on_each_member's_sign": {"agree": 4, "disagree": 0}, "on_each_pair's_order": {"agree": 6, "disagree": 0}}, "all methods": {"on_each_member's_sign": {"agree": 4, "disagree": 0}, "on_each_pair's_order": {"agree": 5, "disagree": 0, "too_close_to_tell": 1}}, "r²SCAN+rVV10 against rev-vdW-DF2": {"on_each_member's_sign": {"agree": 4, "disagree": 0}, "on_each_pair's_order": {"agree": 6, "disagree": 0}, "mean_difference": 0.0575, "mean_absolute_difference_as_percent_of_the_mean_size": 14.9, "mean_absolute_difference_in_changes_between_members_as_percent_of_their_mean_size": 19.7}, "optB88-vdW against rev-vdW-DF2": {"on_each_member's_sign": {"agree": 4, "disagree": 0}, "on_each_pair's_order": {"agree": 6, "disagree": 0}, "mean_difference": -0.0025, "mean_absolute_difference_as_percent_of_the_mean_size": 5.9, "mean_absolute_difference_in_changes_between_members_as_percent_of_their_mean_size": 14.1}, "RPBE against rev-vdW-DF2": {"on_each_member's_sign": {"agree": 4, "disagree": 0}, "on_each_pair's_order": {"agree": 5, "disagree": 0, "too_close_to_tell": 1}, "mean_difference": -0.105, "mean_absolute_difference_as_percent_of_the_mean_size": 22.6, "mean_absolute_difference_in_changes_between_members_as_percent_of_their_mean_size": 42.6}}}]}